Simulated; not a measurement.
{"material": "amorphous Hf₅₅Zr₂₉Si₁₆ oxide", "family": "amorphous high-κ oxides", "design": {"base": "Hf", "second": "Zr", "second_percent": 29, "third": "Si", "third_percent": 16, "fourth": null, "fourth_percent": 0, "nitrogen": 0}, "nominal_atomic_percent": {"Hf": 18.33, "O": 66.67, "Si": 5.33, "Zr": 9.67}, "method": "One cell of this glass, which learned potentials quenched from the melt and DFT then relaxed. One cell's values scatter about the glass's. Springs kept the hot anions from pairing. So fast a quench leaves more disorder than a real glass has, and the composition may really crystallise or unmix. VASP then calculated the cells in r²SCAN+rVV10 at one k-point, without spin. A cell counts as relaxed if no force is over 0.15 eV/Å. A learned potential proposes how the ions follow a strain or a field, and directions in which it slides are pinned. That can leave one cell's modulus a fifth too high. The moduli are Voigt's averages, an upper bound. Neighbours are counted within 1.32 times the cation's usual distance to its three nearest anions, and their means are over the cations. The mean bond length averages each kind of bond's median. The formation energy is from the elements' crystals and molecules, whose runs had their own cutoff and k-meshes, with no correction. The electrons' responses are plain r²SCAN's. The spectrum is of independent electrons on a finer mesh, with the empty bands raised by HSE06's shift. Tauc's line is fitted where α is 30,000 to 200,000 per cm, and no gap is given where it ends well below the cells' lowest transitions. The index is at 633 nm, from ε∞ in a finite field, with that spectrum's dispersion.", "check_against_measurements": {"summary": "Against measurements on dense films and bulk glasses of oxides and oxynitrides, this method's mean error, and its root-mean-square error in a change, were: density 1% low and 5% (45 cases); Young's modulus 18% low and 21% (29 cases); index 1% high and 3% (34 cases); dielectric constant κ 3% low and 37% (76 cases); Tauc gap 13% low and 23% (31 cases, and 1 with no value). Over amorphous materials of all sorts, they were 1% high and 2% for 50 bond lengths, and 1% high and 13% for 53 coordination numbers. No formation energy or thermal conductivity was compared.", "properties": {"density": {"bar": "met", "least_change_taken_as_resolved": "12%"}, "Young's modulus": {"bar": "missed, with an error in a change of 21% (23% among films), against a bar of 11% and 64% for predicting no change", "least_change_taken_as_resolved": "26%"}, "refractive index": {"bar": "missed, with an error in a change of 4.1% among films, against a bar of 3.5% and 19% for predicting no change", "least_change_taken_as_resolved": "7%"}, "dielectric constant κ": {"bar": "missed, with an error in a change of 37% (45% among films), against a bar of 15% and 90% for predicting no change", "least_change_taken_as_resolved": "57%"}, "Tauc gap": {"bar": "missed, with an error in a change of 23%, against a bar of 9% and 39% for predicting no change", "least_change_taken_as_resolved": "26%"}, "mean bond length": {"bar": "missed, with an error in a change of 2.7% among films, against a bar of 2% and 22% for predicting no change", "least_change_taken_as_resolved": "4%"}, "mean coordination number": {"bar": "missed, with an error in a change of 13% (15% among films), against a bar of 10% and 69% for predicting no change", "least_change_taken_as_resolved": "17%"}}}, "atoms_in_the_cell": {"Hf": 18, "O": 66, "Si": 6, "Zr": 9}, "density_g_per_cm3": 6.774, "youngs_modulus_gpa": 132.95, "mean_coordination": 5.97, "mean_bond_length_angstrom": 2.051, "formation_energy_ev_per_atom": -3.559, "bulk_modulus_gpa": 108.727, "shear_modulus_gpa": 51.285, "failures": [], "structure_from_the_learned_potential": {"cubic_cell_side_angstrom": 10.903, "positions_angstrom": {"Hf": [[10.382, 10.372, 10.472], [4.84, 1.174, 2.81], [10.305, 2.528, 8.462], [5.258, 8.844, 0.507], [2.585, 6.883, 4.64], [3.116, 0.233, 0.145], [7.691, 3.827, 3.301], [8.098, 10.894, 2.78], [2.24, 7.982, 9.319], [10.007, 7.278, 9.788], [4.622, 3.908, 4.723], [5.434, 6.227, 2.322], [10.164, 2.341, 1.75], [7.462, 3.409, 7.09], [6.03, 6.325, 6.148], [2.046, 1.415, 5.028], [0.737, 4.567, 10.584], [8.402, 7.639, 1.83]], "O": [[2.186, 8.902, 7.583], [7.24, 9.842, 0.865], [0.499, 8.852, 9.607], [5.26, 10.88, 10.462], [7.775, 6.627, 9.995], [7.31, 7.733, 7.513], [9.82, 6.499, 2.495], [5.924, 2.743, 3.616], [8.967, 9.027, 9.039], [8.634, 1.61, 7.352], [5.941, 8.499, 9.578], [9.822, 5.471, 10.789], [8.871, 8.987, 3.237], [8.414, 3.556, 8.985], [7.347, 5.655, 1.856], [0.817, 7.759, 4.2], [5.643, 3.885, 6.445], [0.677, 3.871, 1.634], [6.292, 5.317, 4.276], [0.496, 1.946, 6.324], [1.045, 6.546, 10.181], [6.16, 1.713, 7.88], [6.274, 8.103, 2.279], [3.322, 9.053, 10.582], [9.767, 3.946, 6.768], [3.723, 0.162, 4.161], [0.564, 1.858, 3.613], [7.709, 0.742, 9.796], [6.618, 1.27, 1.455], [5.651, 6.131, 8.357], [6.31, 10.704, 3.689], [8.635, 1.895, 3.156], [9.417, 8.899, 6.422], [0.993, 3.925, 8.612], [3.089, 2.975, 6.204], [4.365, 10.153, 1.866], [3.015, 6.218, 8.546], [9.6, 8.463, 0.533], [4.022, 5.743, 5.716], [8.505, 3.453, 1.379], [10.509, 2.791, 10.537], [9.993, 6.375, 7.986], [3.335, 8.748, 5.358], [3.143, 0.34, 6.656], [1.199, 10.288, 5.376], [5.927, 8.009, 5.192], [1.194, 0.043, 0.412], [10.511, 0.656, 8.932], [7.322, 10.288, 7.425], [1.378, 5.663, 5.887], [9.541, 0.457, 1.243], [1.978, 5.325, 3.397], [9.459, 0.126, 4.564], [3.507, 1.854, 1.355], [2.791, 4.501, 0.21], [3.857, 3.733, 8.553], [9.645, 6.304, 5.32], [3.969, 7.415, 3.228], [5.983, 4.236, 10.571], [3.292, 2.594, 3.785], [4.339, 4.62, 2.677], [3.099, 1.174, 9.318], [7.776, 5.409, 6.792], [9.777, 3.926, 3.764], [4.786, 6.738, 0.458], [7.916, 3.007, 5.219]], "Si": [[2.478, 9.78, 6.301], [7.473, 0.779, 8.18], [9.434, 5.57, 6.729], [6.719, 0.332, 0.142], [6.675, 7.246, 8.964], [8.328, 9.027, 7.578]], "Zr": [[4.061, 1.882, 7.831], [7.962, 4.54, 10.691], [2.365, 4.742, 7.314], [2.638, 3.696, 2.114], [10.853, 5.653, 3.849], [10.327, 9.195, 4.762], [4.876, 9.201, 3.93], [4.395, 5.135, 9.918], [9.818, 2.122, 5.045]]}}, "structure_relaxed_by_dft": {"cubic_cell_side_angstrom": 10.883, "positions_angstrom": {"Hf": [[10.355, 10.352, 10.465], [4.838, 1.179, 2.812], [10.298, 2.523, 8.451], [5.23, 8.817, 0.504], [2.587, 6.877, 4.631], [3.095, 0.233, 0.165], [7.68, 3.826, 3.301], [8.092, 10.879, 2.786], [2.24, 7.965, 9.306], [10.005, 7.272, 9.769], [4.615, 3.901, 4.717], [5.424, 6.213, 2.338], [10.152, 2.336, 1.754], [7.452, 3.414, 7.086], [6.02, 6.305, 6.15], [2.043, 1.409, 5.011], [0.74, 4.56, 10.569], [8.368, 7.629, 1.806]], "O": [[2.157, 8.856, 7.556], [7.212, 9.807, 0.85], [0.51, 8.842, 9.606], [5.237, 10.877, 10.427], [7.756, 6.635, 9.998], [7.295, 7.715, 7.501], [9.793, 6.492, 2.472], [5.921, 2.741, 3.619], [8.954, 9.015, 9.019], [8.63, 1.614, 7.336], [5.9, 8.492, 9.545], [9.808, 5.469, 10.77], [8.848, 8.965, 3.217], [8.409, 3.557, 8.973], [7.329, 5.643, 1.842], [0.82, 7.734, 4.176], [5.646, 3.928, 6.433], [0.661, 3.892, 1.651], [6.282, 5.316, 4.254], [0.51, 1.954, 6.307], [1.055, 6.532, 10.17], [6.151, 1.721, 7.865], [6.252, 8.09, 2.281], [3.302, 9.048, 10.571], [9.757, 3.937, 6.758], [3.713, 0.158, 4.156], [0.574, 1.851, 3.59], [7.704, 0.73, 9.773], [6.606, 1.26, 1.456], [5.648, 6.104, 8.352], [6.294, 10.692, 3.678], [8.623, 1.898, 3.16], [9.403, 8.877, 6.401], [0.993, 3.927, 8.596], [3.107, 2.952, 6.196], [4.352, 10.141, 1.854], [3.016, 6.201, 8.528], [9.585, 8.462, 0.528], [4.005, 5.73, 5.707], [8.491, 3.449, 1.385], [10.497, 2.784, 10.532], [9.986, 6.38, 7.963], [3.33, 8.724, 5.351], [3.137, 0.323, 6.651], [1.195, 10.266, 5.35], [5.919, 7.984, 5.175], [1.169, 0.071, 0.457], [10.493, 0.65, 8.917], [7.307, 10.27, 7.394], [1.366, 5.643, 5.864], [9.5, 0.457, 1.249], [1.992, 5.312, 3.39], [9.439, 0.12, 4.546], [3.513, 1.851, 1.354], [2.781, 4.472, 0.21], [3.851, 3.708, 8.544], [9.636, 6.291, 5.29], [3.95, 7.401, 3.209], [5.974, 4.21, 10.55], [3.297, 2.581, 3.779], [4.329, 4.604, 2.671], [3.038, 1.166, 9.311], [7.775, 5.406, 6.775], [9.756, 3.917, 3.759], [4.77, 6.714, 0.459], [7.896, 3.006, 5.216]], "Si": [[2.462, 9.754, 6.288], [7.463, 0.779, 8.155], [9.434, 5.565, 6.706], [6.7, 0.325, 0.135], [6.656, 7.239, 8.953], [8.316, 9.008, 7.556]], "Zr": [[4.043, 1.849, 7.841], [7.954, 4.539, 10.686], [2.369, 4.725, 7.285], [2.627, 3.681, 2.118], [10.846, 5.639, 3.813], [10.305, 9.163, 4.732], [4.871, 9.188, 3.924], [4.383, 5.116, 9.904], [9.787, 2.12, 5.045]]}}, "run_times": ["melt and quench on the learned potential PET-MAD-S 1.6 (with VASP's single points, to correct its pressure), 6 runs (99 to 102 atoms): 8,318 to 9,343 s each on 4 vCPUs (AMD EPYC).", "r²SCAN+rVV10 relaxation in VASP, 6 runs (99 to 102 atoms): 233 to 593 s each on 16 vCPUs (AMD EPYC, Intel Xeon).", "r²SCAN response to a field in VASP, 4 runs (99 to 102 atoms): 880 to 2,900 s each on 16 vCPUs (AMD EPYC, Intel Xeon).", "r²SCAN+rVV10 force constants in VASP, 4 runs (99 to 102 atoms): 787 to 856 s each on 16 vCPUs (AMD EPYC).", "r²SCAN+rVV10 elastic constants in VASP, 6 runs (99 to 102 atoms): 743 to 1,085 s each on 16 vCPUs (AMD EPYC, Intel Xeon).", "HSE06 levels in VASP, 4 runs (99 to 102 atoms): 174 to 294 s each on 16 vCPUs (AMD EPYC, Intel Xeon).", "r²SCAN optical spectrum in VASP, 4 runs (99 to 102 atoms): 533 to 935 s each on 16 vCPUs (AMD EPYC, Intel Xeon)."]}